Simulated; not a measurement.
{"formula": "ThRu2", "space_group": "Fd-3m", "property": "plasma frequency and Fermi velocity", "method": {"name": "r²SCAN", "program": "The DFT code and BoltzTraP2 26.3.1", "known_error": "In our tests on 28 metals, its plasma frequencies missed the measured ones by 13% in the median and were mostly too high, most of all in the magnets Fe and FeSn, at 1.7 and 2.6 times the measured."}, "notes": ["BoltzTraP2 interpolated the bands from 5538 irreducible k-points. The sums over the Fermi surface are at 300 K, without spin–orbit coupling. The plasma frequency is Drude's, unscreened. All electrons are taken to have one mean free path λ, which isn't calculated. Correlations that make electrons heavier are left out.", "These are the figures of the magnetic order that is given, and can change much with that order.", "The remaining notes are on the crystal's structure and ground state.", "The magnetic orders were compared without spin–orbit coupling, which is strong on Ru, and can change which is lowest."], "caution": "The crystal's structure or ground state is in some doubt; see the notes after the results.", "values": {"plasma_frequency_eV": 2.55, "rms_fermi_velocity_1e5_m_per_s": 2.02, "resistivity_times_mean_free_path_1e-16_ohm_m2": 17.8, "spin_polarisation_of_current_percent": -1}, "structure": {"origin_choice": 2, "cell": {"a": 7.638}, "sites": [["Th", "8a", 0.125, 0.125, 0.125], ["Ru", "16d", 0.5, 0.5, 0.5]], "relaxed_in": "r²SCAN", "starting_structure": "a measured one from the Crystallography Open Database"}, "ground_state": {"method": "r²SCAN", "program": "dft", "energy_above_hull_meV_per_atom": 59, "magnetic_order": "ferrimagnetic", "kind_of_order_is_decided_in_this_method": false}, "notes_on_the_results": {"notes": ["The mean plasma frequency is 1.79 eV for the majority spin and 1.82 eV for the minority spin, which add in squares. In these sums the two spins have 0.62 and 0.52 states per eV and atom, with root-mean-square velocities of 1.91 and 2.13 × 10⁵ m/s. With one relaxation time, the current's spin polarisation is 1%, in favour of the minority spin.", "The remaining notes are on the crystal's structure and ground state.", "The magnetic order is undecided, since the lowest states are too close to rank with confidence. DFT often gives a metal weak moments that the real one lacks, so this one's may not be real.", "In its magnetic order, a distortion strains the crystal by up to 0.8%, which is averaged out in the structure that is given."]}, "run_times": {"this_property": ["r²SCAN single point with band energies, 26 runs (12 atoms, 512 k-points, spin-polarised): from 31 s (bands at 48 k-points) to 1.9 min (bands at 461 k-points) on 16 vCPUs (AMD EPYC), summing to 32 min.", "BoltzTraP2, band interpolation and Boltzmann transport, 5 runs (12 atoms): from 6 s (23 bands, 48 irreducible k-points) to 34 s (24 bands, 1,794 irreducible k-points) on 4 vCPUs (AMD EPYC), summing to 61 s.", "BoltzTraP2, band interpolation and Boltzmann transport (12 atoms, 24 bands, 5,538 irreducible k-points): 2.3 min on 32 vCPUs (Intel Xeon).", "Together these used 9.9 vCPU-hours."]}}